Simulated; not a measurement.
{"material": "amorphous Si₆₄B₃₆ at 2.189 g/cm³", "family": "covalent amorphous films", "design": {"base": "B", "second": "Si", "second_percent": 64, "third": null, "third_percent": 0, "fourth": null, "fourth_percent": 0, "packing": 93}, "nominal_atomic_percent": {"B": 36.0, "Si": 64.0}, "method": "One cell of this glass, which learned potentials quenched from the melt and DFT then relaxed. One cell's values scatter about the glass's. Springs hindered gas molecules from forming while it was hot, and where there is Si they also hinder any O from bonding to C or H. The density is an input. So fast a quench leaves far more dangling bonds than a real film has, and the composition may really crystallise or unmix. VASP then calculated the cells in r²SCAN+rVV10 at one k-point, without spin. A cell counts as relaxed if no force is over 0.15 eV/Å. A learned potential proposes how the ions follow a strain or a field, and directions in which it slides are pinned. That can leave one cell's modulus a fifth too high. The moduli are Voigt's averages, an upper bound. Neighbours are counted within 0.4 Å of the sum of their covalent radii but not across four-membered rings, and their means are over the atoms other than hydrogen. The mean bond length averages each kind of bond's median, and leaves out bonds to hydrogen. The formation energy is from the elements' crystals and molecules, whose runs had their own cutoff and k-meshes, with no correction. The electrons' responses are plain r²SCAN's. The spectrum is of independent electrons on a finer mesh, with the empty bands raised by HSE06's shift. The index is at 633 nm, from ε∞ in a finite field, with that spectrum's dispersion. A defect's absorption can pull a cell's index below √ε∞.", "check_against_measurements": {"summary": "Against measurements on deposited films, at their measured densities, this method's mean error, and its root-mean-square error in a change, were: Young's modulus 15% high and 31% (9 cases, and 4 with no value); index 31% high and 76% (10 cases, and 7 with no value); dielectric constant κ 4% low and 23% (13 cases, and 1 with no value). Over amorphous materials of all sorts, they were 1% high and 2% for 50 bond lengths, and 1% high and 13% for 53 coordination numbers. The index did no better than predicting no change. No formation energy or thermal conductivity was compared.", "properties": {"Young's modulus": {"bar": "missed, with an error in a change of 31%, against a bar of 22% and 143% for predicting no change", "least_change_taken_as_resolved": "37%"}, "dielectric constant κ": {"bar": "missed, with an error in a change of 23%, against a bar of 15% and 40% for predicting no change", "least_change_taken_as_resolved": "27%"}, "mean bond length": {"bar": "missed, with an error in a change of 2.7% among films, against a bar of 2% and 22% for predicting no change", "least_change_taken_as_resolved": "4%"}, "mean coordination number": {"bar": "missed, with an error in a change of 13% (15% among films), against a bar of 10% and 69% for predicting no change", "least_change_taken_as_resolved": "17%"}}, "failed": {"refractive index": "an error in a change of 76%, against a bar of 3.5% and 18% for predicting no change"}}, "atoms_in_the_cell": {"B": 36, "Si": 64}, "density_g_per_cm3": 2.189, "youngs_modulus_gpa": 134.644, "mean_coordination": 4.62, "mean_bond_length_angstrom": 2.119, "formation_energy_ev_per_atom": 0.237, "pressure_gpa": -5.297, "bulk_modulus_gpa": 71.13, "shear_modulus_gpa": 56.835, "electronic_dielectric_constant": 15.462, "hse06_gap_between_levels_at_gamma_ev": 0.77, "failures": [], "structure_from_the_learned_potential": {"cubic_cell_side_angstrom": 11.837, "positions_angstrom": {"B": [[3.526, 3.65, 3.128], [4.757, 1.28, 10.933], [0.882, 1.797, 6.14], [3.768, 8.229, 5.911], [5.699, 7.482, 7.974], [4.011, 7.848, 7.616], [3.372, 2.832, 8.757], [5.813, 6.294, 5.236], [4.105, 6.786, 4.954], [10.344, 3.211, 5.092], [5.473, 2.852, 11.606], [4.446, 5.45, 6.048], [5.286, 8.747, 6.722], [9.88, 2.236, 6.561], [4.4, 6.115, 7.792], [6.212, 3.059, 4.918], [3.294, 6.646, 6.552], [10.913, 2.044, 3.897], [10.112, 0.426, 6.231], [3.099, 1.784, 10.241], [11.465, 3.062, 6.468], [5.79, 3.936, 10.197], [6.608, 7.639, 6.305], [0.294, 2.862, 4.832], [11.304, 1.444, 7.245], [7.683, 1.386, 2.111], [5.396, 7.982, 5.066], [5.996, 2.171, 10.05], [4.753, 2.633, 3.856], [9.512, 1.621, 4.944], [0.457, 1.09, 4.434], [10.7, 0.327, 4.496], [5.216, 3.08, 8.707], [0.006, 0.225, 5.981], [6.31, 3.217, 3.301], [4.506, 1.547, 9.212]], "Si": [[6.092, 8.444, 3.168], [1.54, 0.391, 2.742], [5.352, 11.21, 11.614], [3.091, 5.581, 11.407], [2.76, 2.15, 6.882], [1.521, 0.51, 10.384], [9.526, 0.98, 1.271], [3.993, 4.729, 9.27], [10.627, 8.937, 8.688], [6.116, 0.204, 1.846], [5.724, 10.726, 6.916], [11.537, 6.823, 1.21], [1.036, 6.339, 3.147], [0.429, 7.534, 5.071], [4.127, 5.276, 1.894], [6.354, 6.171, 2.182], [8.358, 8.666, 5.695], [11.442, 1.563, 9.442], [7.191, 9.788, 10.469], [2.282, 10.864, 8.72], [2.86, 8.612, 9.063], [6.234, 7.629, 9.955], [11.062, 9.471, 1.016], [6.77, 3.039, 1.317], [3.022, 10.783, 3.774], [3.456, 2.955, 11.794], [11.827, 4.679, 7.621], [6.557, 11.489, 4.834], [7.674, 1.586, 4.193], [9.651, 0.547, 10.729], [6.461, 3.347, 7.004], [2.083, 2.533, 1.932], [0.753, 7.526, 9.051], [1.579, 4.117, 3.831], [3.962, 9.101, 2.471], [4.023, 0.294, 7.702], [7.91, 9.893, 3.688], [1.351, 6.42, 6.954], [3.74, 3.672, 5.323], [7.917, 5.063, 0.82], [9.985, 10.937, 2.812], [11.361, 4.052, 9.834], [3.229, 6.986, 3.137], [7.031, 5.032, 4.166], [3.498, 9.778, 0.342], [9.448, 4.972, 4.325], [2.11, 9.303, 5.396], [7.775, 1.318, 9.469], [7.213, 5.421, 10.442], [6.294, 5.684, 7.097], [11.02, 2.735, 1.996], [1.271, 10.931, 0.58], [10.021, 5.033, 1.943], [9.669, 9.942, 10.829], [9.143, 4.832, 9.135], [10.135, 6.529, 7.798], [8.544, 2.875, 7.889], [9.288, 10.45, 7.105], [9.985, 7.018, 5.486], [7.447, 11.04, 8.475], [3.994, 7.809, 10.927], [0.865, 10.505, 6.93], [0.692, 5.917, 10.959], [4.707, 0.577, 3.717]]}}, "structure_relaxed_by_dft": {"cubic_cell_side_angstrom": 11.837, "positions_angstrom": {"B": [[3.531, 3.688, 3.154], [4.789, 1.254, 10.962], [0.9, 1.78, 6.146], [3.752, 8.198, 5.88], [5.704, 7.474, 7.957], [4.003, 7.838, 7.592], [3.358, 2.827, 8.754], [5.81, 6.259, 5.198], [4.103, 6.746, 4.922], [10.376, 3.236, 5.112], [5.504, 2.801, 11.629], [4.453, 5.427, 6.04], [5.28, 8.721, 6.685], [9.897, 2.261, 6.578], [4.414, 6.11, 7.789], [6.181, 3.088, 4.957], [3.288, 6.61, 6.537], [10.92, 2.074, 3.892], [10.111, 0.449, 6.233], [3.107, 1.782, 10.264], [11.491, 3.064, 6.484], [5.766, 3.931, 10.219], [6.629, 7.641, 6.263], [0.324, 2.859, 4.848], [11.314, 1.444, 7.262], [7.535, 1.555, 2.3], [5.393, 7.956, 5.022], [6.003, 2.165, 10.063], [4.814, 2.618, 3.765], [9.537, 1.655, 4.971], [0.458, 1.084, 4.441], [10.684, 0.352, 4.496], [5.198, 3.096, 8.743], [0.004, 0.212, 6.002], [6.505, 2.957, 3.311], [4.51, 1.527, 9.23]], "Si": [[6.092, 8.439, 3.105], [1.517, 0.353, 2.713], [5.393, 11.195, 11.666], [3.082, 5.672, 11.343], [2.783, 2.108, 6.871], [1.505, 0.513, 10.391], [9.438, 1.08, 1.322], [3.934, 4.736, 9.259], [10.702, 9.033, 8.589], [6.051, 0.196, 1.959], [5.703, 10.701, 6.899], [11.545, 6.856, 1.192], [1.034, 6.331, 3.107], [0.427, 7.495, 5.047], [4.118, 5.252, 1.84], [6.345, 6.142, 2.174], [8.364, 8.69, 5.681], [11.425, 1.571, 9.477], [7.222, 9.785, 10.474], [2.276, 10.868, 8.727], [2.891, 8.643, 9.063], [6.244, 7.64, 9.948], [11.059, 9.499, 0.975], [6.816, 3.118, 1.226], [2.958, 10.751, 3.803], [3.498, 2.907, 0.002], [11.827, 4.683, 7.619], [6.496, 11.444, 4.798], [7.674, 1.532, 4.368], [9.608, 0.587, 10.777], [6.472, 3.386, 7.066], [1.996, 2.505, 1.877], [0.803, 7.526, 8.999], [1.597, 4.099, 3.78], [3.956, 9.109, 2.476], [4.021, 0.262, 7.714], [7.89, 9.877, 3.649], [1.356, 6.384, 6.933], [3.9, 3.585, 5.353], [7.955, 5.132, 0.817], [9.949, 10.969, 2.795], [11.359, 4.075, 9.847], [3.228, 6.968, 3.091], [7.047, 4.941, 4.126], [3.503, 9.803, 0.356], [9.458, 4.982, 4.335], [2.05, 9.267, 5.435], [7.774, 1.325, 9.482], [7.198, 5.43, 10.446], [6.284, 5.704, 7.073], [11.044, 2.764, 1.973], [1.26, 10.937, 0.554], [10.056, 5.062, 1.945], [9.697, 9.988, 10.777], [9.144, 4.851, 9.147], [10.155, 6.51, 7.767], [8.565, 2.889, 7.917], [9.235, 10.487, 7.072], [9.984, 7.045, 5.473], [7.423, 11.052, 8.478], [4.023, 7.864, 10.938], [0.762, 10.438, 7.006], [0.685, 5.947, 10.929], [4.598, 0.566, 3.733]]}}, "run_times": ["melt and quenches on learned NEPs in LAMMPS, and an anneal on PET-MAD-S 1.6, 6 runs (100 atoms): 2,131 to 3,939 s each on 4 vCPUs (AMD EPYC, Intel Xeon).", "r²SCAN+rVV10 relaxation in VASP, 6 runs (100 atoms): 269 to 835 s each on 16 vCPUs (AMD EPYC, Intel Xeon).", "r²SCAN response to a field in VASP (100 atoms): 1,363 s on 16 vCPUs (AMD EPYC).", "r²SCAN+rVV10 force constants in VASP (100 atoms): 461 s on 16 vCPUs (AMD EPYC).", "r²SCAN+rVV10 elastic constants in VASP, 6 runs (100 atoms): 443 to 701 s each on 16 vCPUs (AMD EPYC, Intel Xeon).", "HSE06 levels in VASP, 4 runs (100 atoms): 67 to 108 s each on 16 vCPUs (AMD EPYC).", "r²SCAN optical spectrum in VASP, 4 runs (100 atoms): 266 to 548 s each on 16 vCPUs (AMD EPYC, Intel Xeon).", "r²SCAN response to a field in VASP, with no result, 3 runs: 38 to 2,167 s each on 16 vCPUs (Intel Xeon)."]}